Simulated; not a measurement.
{"formula": "CaPt3Sn2", "space_group": "P6/mmm", "property": "optical response and colour of a metal", "method": {"name": "r²SCAN", "program": "dft", "known_error": "In our tests on 21 metals, its reflectance near 633 nm missed the measured one by 4 percentage points in the median, but by 19 to 28 in copper, TiN and AuAl₂, and in an earlier test by 38 in VN."}, "notes": ["The spectrum is that of independent particles, without local fields or spin–orbit coupling. The free electrons' damping isn't calculated, but taken as 0.1 eV. The transitions between bands are smeared by 0.1 eV, and their lifetimes, which would smooth peaks and dips, are left out.", "A reflectance is a flat surface's at normal incidence, and the colour is that of its mirror reflection in daylight. They and ε are means over polarisations. The film is free-standing and has that mean ε, and the sunlight is AM1.5G. The sphere is far smaller than the wavelength, and a value for a range is a mean over photon energy.", "The lowest plasmon is taken as the first energy at which ε₁ rises through zero with an ε₂ under 2, or under 5 if that zero is sharp. The strongest peak of energy loss can lie far higher. Over 8 eV ε₁ often grazes zero, so the plasmon can be many eV wide, and another zero could have counted. Its energy hasn't been tested against measurement."], "values": {"unscreened_plasma_energy_of_free_electrons_eV": 5.5, "least_unscreened_plasma_energy_over_polarisations_eV": 3.67, "polarisation_of_plasmon_and_onset": "along c", "lowest_plasmon_eV": 14.56, "interband_onset_eV": null, "reflectance_percent": {"450 nm": 48, "550 nm": 51, "633 nm": 61, "650 nm": 60}, "permittivity_at_633_nm": {"ε1": -6.8, "ε2": 17}, "interband_ε2": {"0.5 eV": 27, "0.75 eV": 28, "1 eV": 20, "1.25 eV": 23, "1.5 eV": 22, "2 eV": 15, "3 eV": 7.1, "5 eV": 6.8}, "plasmonic_quality_−ε1/ε2_at_633_nm": 0.41, "colour_CIELAB": {"L*": 78, "a*": 5, "b*": 6, "C*": 8}, "sunlight_absorbed_by_an_opaque_piece_percent": 41, "daylight_through_a_10_nm_film_percent": 34, "width_of_hyperbolic_range_eV": 0.0, "absorption_of_a_small_sphere_in_water_um2_per_um3": {"400 to 700 nm": 22, "700 to 1350 nm": 5.3}, "mean_interband_ε2_from_800_to_2500_nm": 24}, "structure": {"cell": {"a": 5.77, "c": 4.264}, "sites": [["Ca", "1a", 0, 0, 0], ["Pt", "3g", 0.5, 0, 0.5], ["Sn", "2c", "1/3", "2/3", 0]], "relaxed_in": "r²SCAN", "starting_structure": "a calculated one from the Alexandria database"}, "ground_state": {"method": "r²SCAN", "program": "dft", "energy_above_hull_meV_per_atom": 169, "magnetic_order": "none"}, "notes_on_the_results": {"notes": ["The free electrons' plasma energy is 5.50 eV (3.7 across c and 8.0 along c). The plasmon is given for light polarised along c, where the crystal conducts best. With the transitions between bands, the lowest plasmon lies at 14.56 eV, where that polarisation's ε₁ rises through zero and ε₂, with the free electrons' part, is 0.89.", "For light polarised along c, the ε₂ of the transitions between bands is already over 1 at 0.3 eV, the lowest energy that is looked at, so no onset is given. A clear window, in which it stays under 1 just above the plasmon, is looked for only where the plasmon lies under 5 eV.", "At 633 nm, by axis, ε is −3.5 + 18i across c and −13 + 14i along c. Depending on the polarisation, it reflects 56% across c and 71% along c, a contrast of 15 points.", "The absorption of a small sphere of it in water has no strong, clear peak between 0.5 and 5 eV, but rises to 58 μm² per μm³ by 5 eV. The sphere's plasmon needs ε₁ near −3.5 and a small ε₂.", "From 2.82 eV to 6.29 eV, ε₁ is negative for one polarisation and positive for another, and that is the widest of several such stretches. But to count as hyperbolic it has to be larger in size than ε₂ in both, and no such range is 0.05 eV wide. Within that stretch it comes nearest at 3.23 eV, where ε is 2.6 + 7.6i across c and −2.4 + 6.6i along c."]}, "run_times": {"this_property": ["r²SCAN single point with independent-particle optics (6 atoms, 640 k-points, 104 bands, k·p interpolation between the k-points): 86 s on 4 vCPUs (Intel Xeon)."]}}